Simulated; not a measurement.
{"formula": "Sr2AcPaN4", "space_group": "P2/m", "property": "band gap", "method": {"name": "HSE06, without phonons or spin–orbit coupling, but for the values that name the coupling", "program": "dft", "known_error": "In our three tests on gaps that end in an empty f level, HSE06 without spin–orbit coupling lay 0 to 1.1 eV above the measured optical gap."}, "notes": ["The change that spin–orbit coupling makes to the gap is from HSE06 made self-consistent with it.", "Coordinates of k are in the reciprocal axes of the conventional cell.", "The remaining notes are on the crystal's structure and ground state.", "Few compounds of Pa have been made, so a missing competing phase is likelier than usual."], "structure": {"cell": {"a": 6.448, "b": 3.732, "c": 6.539, "beta": 110.38}, "sites": [["Sr", "1a", 0, 0, 0], ["Sr", "1f", 0, 0.5, 0.5], ["Ac", "1e", 0.5, 0.5, 0], ["Pa", "1g", 0.5, 0, 0.5], ["N", "2m", 0.2963, 0, 0.7156], ["N", "2n", 0.2852, 0.5, 0.2797]], "relaxed_in": "r²SCAN", "starting_structure": "a calculated one from the Alexandria database"}, "values": {"band_gap_eV": 1.51, "gap_type": "indirect", "valence_top_at": "zone-boundary point k = (0, 0.5, 0)", "conduction_bottom_at": "zone-boundary point k = (0.5, 0.5, −0.5)", "least_direct_gap_eV": 1.58, "least_direct_gap_at": "Γ", "band_gap_with_spin_orbit_eV": 1.29, "least_direct_gap_with_spin_orbit_eV": 1.34}, "ground_state": {"method": "r²SCAN", "program": "dft", "energy_above_hull_meV_per_atom": 55, "band_gap_eV": 0.82, "band_gap_with_spin_orbit_eV": 0.64, "magnetic_order": "none"}, "run_times": {"this_property": ["HSE06 single point with band energies, 2 runs (8 atoms, bands at 2 k-points): 56 s (45 k-points) and 2.5 min (96 k-points) on 16 vCPUs (Intel Xeon).", "HSE06+SOC single point with band energies (8 atoms, 45 k-points, bands at 2 k-points): 6.0 min on 32 vCPUs (Intel Xeon).", "Together these used 4.1 vCPU-hours."]}}